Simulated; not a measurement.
{"material": "amorphous Ga₅₅Zn₄₅ oxide", "family": "amorphous oxide semiconductors", "design": {"base": "Ga", "second": "Zn", "second_percent": 45, "third": null, "third_percent": 0, "fourth": null, "fourth_percent": 0}, "nominal_atomic_percent": {"Ga": 24.18, "O": 56.04, "Zn": 19.78}, "method": "One cell of this glass, which learned potentials quenched from the melt and DFT then relaxed. One cell's values scatter about the glass's. Springs kept the hot anions from pairing. So fast a quench leaves more disorder than a real glass has, and the composition may really crystallise or unmix. VASP then calculated the cells in r²SCAN+rVV10 at one k-point, without spin. A cell counts as relaxed if no force is over 0.15 eV/Å. A learned potential proposes how the ions follow a strain or a field, and directions in which it slides are pinned. That can leave one cell's modulus a fifth too high. The moduli are Voigt's averages, an upper bound. Neighbours are counted within 1.32 times the cation's usual distance to its three nearest anions, and their means are over the cations. The mean bond length averages each kind of bond's median. The formation energy is from the elements' crystals and molecules, whose runs had their own cutoff and k-meshes, with no correction. The electrons' responses are plain r²SCAN's. ε∞ is from our DFT code, by perturbation theory on a 3×3×3 mesh, with the cells as VASP had relaxed them. The ions' part of κ is VASP's, with Born charges from a finite field at one k-point. The spectrum is VASP's, of independent electrons on a 3×3×3 mesh, with the empty bands raised by HSE06's shift. Tauc's line is fitted where α is 30,000 to 200,000 per cm, and no gap is given where it ends well below the cells' lowest transitions. The index is at 633 nm, from our DFT code's ε∞, with that spectrum's dispersion.", "check_against_measurements": {"summary": "Against measurements on dense films and bulk glasses of oxides and oxynitrides, this method's mean error, and its root-mean-square error in a change, were: density 1% low and 5% (45 cases); Young's modulus 18% low and 21% (29 cases); index 1% high and 3% (34 cases); dielectric constant κ 3% low and 37% (76 cases); Tauc gap 13% low and 23% (31 cases, and 1 with no value). Over amorphous materials of all sorts, they were 1% high and 2% for 50 bond lengths, and 1% high and 13% for 53 coordination numbers. No formation energy or thermal conductivity was compared. Those cases had ε∞ from VASP's finite field at one k-point, so the index and κ with our DFT code's ε∞ haven't been compared with measurements.", "properties": {"density": {"bar": "met", "least_change_taken_as_resolved": "12%"}, "Young's modulus": {"bar": "missed, with an error in a change of 21% (23% among films), against a bar of 11% and 64% for predicting no change", "least_change_taken_as_resolved": "26%"}, "refractive index": {"bar": "missed, with an error in a change of 4.1% among films, against a bar of 3.5% and 19% for predicting no change", "least_change_taken_as_resolved": "7%"}, "dielectric constant κ": {"bar": "missed, with an error in a change of 37% (45% among films), against a bar of 15% and 90% for predicting no change", "least_change_taken_as_resolved": "57%"}, "mean bond length": {"bar": "missed, with an error in a change of 2.7% among films, against a bar of 2% and 22% for predicting no change", "least_change_taken_as_resolved": "4%"}, "mean coordination number": {"bar": "missed, with an error in a change of 13% (15% among films), against a bar of 10% and 69% for predicting no change", "least_change_taken_as_resolved": "17%"}}}, "atoms_in_the_cell": {"Ga": 24, "O": 56, "Zn": 20}, "density_g_per_cm3": 5.523, "youngs_modulus_gpa": 104.752, "mean_coordination": 4.386, "mean_bond_length_angstrom": 1.933, "formation_energy_ev_per_atom": -1.845, "static_dielectric_constant": 15.446, "refractive_index": 2.002, "bulk_modulus_gpa": 99.933, "shear_modulus_gpa": 39.52, "electronic_dielectric_constant": 3.864, "hse06_gap_between_levels_at_gamma_ev": 3.073, "failures": [], "structure_from_the_learned_potential": {"cubic_cell_side_angstrom": 10.589, "positions_angstrom": {"Ga": [[0.712, 5.066, 10.106], [3.398, 4.406, 1.989], [6.579, 1.622, 4.786], [9.377, 6.086, 5.348], [9.008, 10.281, 0.711], [7.366, 8.009, 5.046], [1.45, 2.332, 3.982], [3.245, 3.527, 9.189], [1.878, 0.664, 9.631], [0.656, 2.776, 1.043], [0.795, 3.802, 6.985], [3.41, 4.128, 5.24], [4.446, 1.687, 6.705], [6.366, 5.057, 5.429], [0.91, 8.329, 9.457], [1.479, 6.969, 1.645], [9.293, 10.435, 4.136], [6.82, 10.107, 7.614], [4.074, 6.965, 3.827], [4.999, 1.064, 10.46], [6.042, 3.321, 1.764], [8.138, 2.863, 10.452], [5.839, 7.356, 7.609], [5.937, 6.717, 1.573]], "O": [[2.238, 0.752, 3.544], [4.555, 10.576, 1.304], [0.075, 5.859, 1.863], [6.825, 2.318, 3.091], [3.192, 8.202, 4.851], [9.533, 4.353, 4.518], [1.833, 8.687, 2.177], [2.436, 9.456, 9.831], [8.612, 10.371, 7.504], [2.305, 3.996, 3.638], [8.918, 1.199, 10.231], [5.572, 7.783, 3.101], [7.946, 3.881, 1.459], [7.05, 8.282, 8.7], [10.074, 3.644, 10.551], [2.985, 6.238, 2.462], [4.11, 7.619, 8.12], [1.546, 4.066, 8.719], [7.544, 6.841, 0.76], [6.043, 8.69, 6.253], [1.133, 1.073, 0.63], [5.435, 10.389, 9.024], [5.281, 5.045, 1.958], [4.647, 5.463, 4.813], [7.862, 9.317, 3.935], [7.607, 3.932, 9.062], [0.481, 6.78, 4.65], [1.244, 2.362, 5.796], [3.395, 0.098, 6.726], [0.83, 0.557, 8.184], [8.566, 1.406, 4.753], [7.278, 9.768, 0.985], [5.395, 0.182, 4.058], [9.832, 10.448, 2.363], [6.918, 3.361, 5.663], [9.953, 8.94, 10.292], [1.748, 6.807, 10.327], [0.891, 8.162, 7.642], [4.342, 3.225, 7.669], [6.33, 5.681, 7.198], [6.243, 2.347, 0.129], [2.012, 4.085, 0.706], [9.767, 2.944, 7.54], [2.189, 4.937, 6.296], [4.756, 7.709, 0.423], [10.241, 5.408, 6.915], [8.775, 7.657, 6.201], [0.07, 2.674, 2.778], [4.211, 2.749, 1.908], [6.136, 0.931, 6.56], [7.515, 6.208, 4.554], [4.376, 4.828, 9.782], [9.769, 6.094, 9.669], [4.184, 2.482, 5.048], [3.404, 1.711, 9.659], [0.201, 9.896, 5.185]], "Zn": [[8.535, 7.616, 9.813], [3.736, 6.6, 9.719], [1.143, 10.528, 2.193], [5.843, 4.247, 8.531], [3.72, 9.483, 8.246], [4.43, 9.632, 5.287], [1.329, 6.633, 6.566], [9.881, 9.047, 6.91], [9.015, 4.847, 8.288], [1.349, 8.523, 4.32], [6.344, 9.747, 2.664], [3.44, 9.062, 1.042], [0.57, 5.04, 3.586], [8.911, 5.511, 1.023], [8.821, 2.987, 5.911], [8.687, 3.048, 3.166], [4.079, 1.196, 3.012], [1.43, 0.478, 6.335], [6.113, 8.958, 10.317], [9.586, 1.208, 8.389]]}}, "structure_relaxed_by_dft": {"cubic_cell_side_angstrom": 10.524, "positions_angstrom": {"Ga": [[0.718, 5.116, 10.096], [3.402, 4.337, 2.028], [6.488, 1.533, 4.747], [9.285, 6.122, 5.179], [9.003, 10.299, 0.632], [7.099, 7.972, 4.718], [1.44, 2.296, 4.0], [3.184, 3.515, 9.121], [1.88, 0.587, 9.525], [0.655, 2.785, 1.0], [0.697, 3.857, 6.951], [3.415, 4.01, 5.4], [4.388, 1.616, 6.707], [6.356, 5.031, 5.254], [0.782, 8.071, 9.35], [1.509, 6.965, 1.682], [9.209, 10.34, 4.084], [6.762, 10.001, 7.536], [3.948, 6.854, 3.956], [5.002, 1.04, 10.308], [6.001, 3.175, 1.751], [8.13, 2.991, 10.382], [5.917, 7.24, 7.538], [5.929, 6.665, 1.791]], "O": [[2.186, 0.671, 3.604], [4.581, 0.005, 1.269], [0.133, 5.806, 1.852], [6.739, 1.83, 2.869], [3.04, 8.054, 5.003], [9.498, 4.333, 4.411], [1.874, 8.678, 2.211], [2.4, 9.32, 9.762], [8.55, 10.274, 7.507], [2.354, 3.918, 3.661], [8.952, 1.344, 10.173], [5.521, 7.66, 3.369], [7.874, 3.755, 1.618], [7.08, 8.082, 8.716], [9.963, 3.803, 0.066], [2.976, 6.182, 2.507], [4.182, 7.442, 8.114], [1.482, 4.068, 8.676], [7.592, 6.78, 1.048], [5.984, 8.63, 6.226], [1.182, 1.096, 0.588], [5.394, 10.24, 8.932], [5.291, 4.938, 2.053], [4.577, 5.381, 4.901], [7.701, 9.38, 3.767], [7.567, 4.262, 9.182], [0.467, 6.787, 4.512], [1.201, 2.373, 5.812], [3.338, 0.043, 6.725], [0.791, 0.623, 8.114], [8.523, 1.409, 4.72], [7.27, 9.779, 0.834], [5.267, 0.109, 4.106], [9.77, 10.432, 2.32], [6.876, 3.321, 5.33], [9.916, 8.923, 10.262], [1.857, 6.753, 10.334], [0.928, 8.192, 7.516], [4.229, 3.3, 7.482], [6.464, 5.58, 7.051], [6.224, 2.375, 0.007], [2.05, 4.045, 0.687], [9.579, 3.032, 7.518], [2.093, 4.944, 6.211], [4.792, 7.621, 0.579], [10.107, 5.479, 6.781], [8.589, 7.705, 5.91], [0.105, 2.608, 2.742], [4.176, 2.656, 1.878], [6.131, 0.99, 6.585], [7.483, 6.133, 4.294], [4.393, 4.729, 9.746], [9.995, 6.379, 9.409], [4.151, 2.367, 5.006], [3.416, 1.671, 9.467], [0.156, 9.846, 5.151]], "Zn": [[8.489, 7.526, 10.008], [3.803, 6.522, 9.771], [1.139, 10.5, 2.141], [5.817, 4.253, 8.459], [3.635, 9.268, 8.173], [4.319, 9.488, 5.284], [1.376, 6.698, 6.407], [9.743, 8.922, 6.83], [8.906, 5.085, 8.195], [1.307, 8.559, 4.242], [6.403, 10.271, 2.478], [3.443, 9.028, 1.007], [0.678, 4.986, 3.619], [8.816, 5.426, 1.549], [8.75, 3.039, 5.834], [8.675, 2.795, 3.163], [3.998, 1.182, 3.076], [1.384, 0.45, 6.298], [6.073, 8.833, 10.242], [9.493, 1.246, 8.287]]}}, "run_times": ["r²SCAN response to a field in our DFT code, 4 runs (98 to 100 atoms): 24 to 26 s each on one H100."]}